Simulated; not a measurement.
{"formula": "Cu2In2SeS3", "space_group": "C2", "property": "electronic permittivity and Born charges", "method": {"name": "HSE06 perturbation theory, with the ions held, on the structure from r²SCAN", "program": "dft", "known_error": "In our tests of HSE06 on 19 crystals without moments, the electronic permittivity was typically 2% from the measured one, and at worst 35% too low."}, "notes": ["The structure's stability wasn't tested in HSE06.", "The remaining notes are on the crystal's structure and ground state.", "r²SCAN puts Cu's and Ag's filled d levels too high, so such a compound's gap is typically 0.6 to 1.1 eV too narrow, and can close."], "caution": "Some of these results are doubtful; see the notes after them.", "values": {"electronic_permittivity": null, "refractive_index": null, "principal_refractive_indices": null, "birefringence": null, "reflectance_below_the_gap": null, "electronic_polarisability_Å3_per_formula_unit": null, "electronic_permittivity_tensor": null, "born_charges_e": null}, "structure": {"cell": {"a": 12.567, "b": 5.592, "c": 5.586, "beta": 116.3}, "sites": [["Cu", "4c", 0.1324, 0, 0.3984], ["In", "4c", 0.1263, 0.4806, 0.8718], ["Se", "2a", 0, 0.7727, 0], ["S", "2b", 0, 0.2086, 0.5], ["S", "4c", 0.25, 0.7367, 0.7243]], "relaxed_in": "r²SCAN", "starting_structure": "a calculated one from the Open Quantum Materials Database"}, "ground_state": {"method": "r²SCAN", "program": "dft", "energy_above_hull_meV_per_atom": 3, "magnetic_order": "none"}, "notes_on_the_results": {"notes": ["The numbers that follow are only as calculated, and are too unsure to count as results. The response to a field didn't converge with the k-points of our usual mesh, and no finer one was run.", "Electronic permittivity ε∞, with the ions held: 6.97 along b, and from 6.80 to 6.87 in the plane of a and c, with a mean of 6.88. Well below the gap and above the vibrations, the mean gives a refractive index of 2.623, and the birefringence is 0.031.", "Born charges in e, as means over directions: Cu +0.90, In +2.89, Se −1.70 (principal values −2.30, −1.53 and −1.27), S1 −1.98 (principal values −2.74, −1.81 and −1.39), S2 −1.95 (principal values −2.67, −1.76 and −1.42).", "Where the gap without exact exchange is narrow or closed, as it is here, HSE06's electronic permittivity can be far off."]}, "run_times": {"this_property": ["HSE06 single point (8 atoms, 48 k-points): 47 s on 16 vCPUs (AMD EPYC).", "HSE06 DFPT permittivity and Born charges with their ground state (8 atoms, 48 k-points): 9.1 min on 16 vCPUs (AMD EPYC).", "Together these used 2.6 vCPU-hours."]}}